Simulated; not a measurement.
{"formula": "C9H10ClCuNO3P", "space_group": "P-1", "property": "refractive index and optical absorption", "method": {"name": "r²SCAN+rVV10 by independent particles, moved to HSE06's gap, without excitons, local fields, phonons or spin–orbit coupling", "program": "dft", "known_error": "In our tests on three crystals of molecules or rare-gas atoms the refractive index was 6 to 9% too high, partly because their relaxed cells are denser than the measured ones."}, "notes": ["Local fields, which are strong in a molecule or a molecular ion, would lower the index most along its bonds, and can halve the birefringence, though they hardly changed a carbonate's.", "The onsets rest on HSE06's gap, which is too narrow in such crystals, and leave out excitons, which lower a real edge and so take back much of that error, or reverse it. In our two tests, that gap lay 0.3 and 0.4 eV above the measured edge of absorption.", "Coordinates of k are in the reciprocal axes of the conventional cell.", "The remaining notes are on the crystal's structure and ground state.", "r²SCAN+rVV10 puts Cu's and Ag's filled d levels too high, so such a compound's gap is typically 0.6 to 1.1 eV too narrow, and can close."], "structure": {"cell": {"a": 7.13, "b": 7.289, "c": 11.796, "alpha": 78.41, "beta": 86.89, "gamma": 68.19}, "sites": [["N", "2i", 0.0793, 0.2399, 0.4955], ["H", "2i", 0.1144, 0.4821, 0.7389], ["H", "2i", 0.1215, 0.6969, 0.3003], ["H", "2i", 0.1225, 0.8901, 0.8833], ["H", "2i", 0.1351, 0.2511, 0.049], ["H", "2i", 0.2182, 0.4448, 0.2754], ["H", "2i", 0.2345, 0.6618, 0.705], ["H", "2i", 0.2831, -0.0152, 0.3287], ["H", "2i", 0.3147, 0.448, 0.6381], ["H", "2i", 0.3582, 0.5213, 0.3645], ["H", "2i", 0.3446, 0.3519, 0.903], ["Cu", "2i", 0.3102, 0.0645, 0.59], ["C", "2i", 0.0398, 0.6711, 0.5775], ["C", "2i", 0.1842, 0.5591, 0.6705], ["C", "2i", 0.2578, 0.5692, 0.2895], ["C", "2i", 0.2625, 0.704, 0.0925], ["C", "2i", 0.282, 0.8634, 0.8901], ["C", "2i", 0.292, 0.216, 0.0712], ["C", "2i", 0.3595, 0.112, 0.1829], ["C", "2i", 0.3821, 0.7654, 0.9957], ["C", "2i", 0.4129, 0.2731, 0.9872], ["P", "2i", 0.3902, 0.9549, 0.7696], ["O", "2i", 0.0871, 0.7223, 0.0841], ["O", "2i", 0.2213, 0.0667, 0.2531], ["O", "2i", 0.3689, 0.6267, 0.1926], ["Cl", "2i", 0.4283, 0.8028, 0.4796]], "relaxed_in": "r²SCAN+rVV10", "starting_structure": "a measured one from the Crystallography Open Database"}, "values": {"refractive_index_at_long_wavelengths": 1.84, "electronic_permittivity": 3.4, "refractive_index_at_589_nm": 1.92, "refractive_index_at_589_nm_by_polarisation": {"at 21° from b": 1.62, "at 7° from a": 1.97, "at 26° from c": 2.13}, "birefringence_at_long_wavelengths": 0.431, "birefringence_at_589_nm": 0.513, "abbe_number": 14, "onset_of_direct_absorption_at_1_per_μm_eV": 3.57, "onset_above_band_gap_eV": 0.14, "onset_of_direct_absorption_at_10_per_μm_eV": 3.74, "direct_absorption_at_589_nm_per_μm": 0, "efficiency_of_an_ideal_solar_cell_0.5_μm_thick_by_direct_absorption_percent": 1.0}, "ground_state": {"method": "r²SCAN+rVV10", "program": "dft", "energy_above_hull_meV_per_atom": 311, "magnetic_order": "none"}, "notes_on_the_results": {"notes": ["Every transition is moved up by 0.95 eV, which makes the least direct gap 3.43 eV, as in HSE06. That is also its band gap.", "The transition across r²SCAN+rVV10's least direct gap, at the zone-boundary point k = (0, 0.5, 0.5), is forbidden or nearly so: its Kane energy 2|p|²/m is under 0.01 eV. The first transition at that point whose mean Kane energy is 1 eV or more lies 1.41 eV higher.", "Some polarisation reaches 1 per μm at 3.51 eV, and at 3.80 eV all of them do, a spread of 0.29 eV. The first polarisation lies at 37° from c and the last at 28° from b, 73° apart.", "Up to 10 eV, the mean ε₂, smoothed by 0.1 eV, has peaks of 3.7 at 4.0 eV, 3.2 at 4.9 eV and 3.0 at 9.4 eV.", "The remaining notes are on the crystal's structure and ground state.", "Its volume ends 6% smaller than in the measured structure from which it began. The calculation leaves out thermal and zero-point expansion."]}, "run_times": {"this_property": ["HSE06 single point with band energies (52 atoms, 18 k-points, bands at 6 k-points): 33 s on 32 vCPUs (Intel Xeon).", "r²SCAN+rVV10 single point with independent-particle optics (52 atoms, 40 k-points, 20-point k-mesh for the optics, 231 bands, k·p interpolation between the k-points): 69 s on 16 vCPUs (Intel Xeon).", "r²SCAN+rVV10 single point with independent-particle optics (52 atoms, 40 k-points, 1 k-point for the optics, 69 empty bands): 29 s on 16 vCPUs (AMD EPYC).", "Together these used 44 vCPU-minutes."]}}